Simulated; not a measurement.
{"formula": "Cs2UTeI5", "space_group": "I4mm", "property": "Bader charges", "method": {"name": "r²SCAN+U (U = 1 eV on uranium), with Bader's analysis of the density", "program": "our DFT code", "known_error": "In our tests on over 100 crystals, our DFT code's and VASP's mean charges of an element differed by 0.01 e in the median, and by about 0.3 e at most, in perchlorates, where our DFT code's match a calculation with all the electrons."}, "notes": ["A Bader charge is not an oxidation state: in a salt it's usually smaller, and in an alloy it also counts how the atoms share the space.", "Our own script averages the atoms' charges, and gives any maximum of the density on a bond between two like atoms of a non-metal or metalloid to those atoms.", "The values leave out spin–orbit coupling.", "The remaining notes are on the crystal's structure and ground state.", "The ground state's moments on uranium are the spins alone, without the orbital moments that spin–orbit coupling brings. The real moments on uranium, and their order, may be quite different, or they may vanish.", "The ground state's band edges weren't searched for again with spin–orbit coupling, so its gap with that may be too wide. The ground state's two gaps alone don't show whether spin–orbit coupling has inverted the bands.", "In our tests on UO₂, CeO₂ and CeF₃, the gap in r²SCAN+U was about 1 to 3 eV too narrow (against the measured gaps in Chen and Kaltsoyannis, J. Phys. Chem. C 126, 11426, 2022; Lukens et al., Chemical Science, 2023; and Itoh et al., Journal of Luminescence, 2009).", "With spin–orbit coupling a gap in r²SCAN+U is usually too narrow, unless the bands are inverted, so it needn't be nearer the real one than the gap without.", "r²SCAN+U can choose the wrong magnetic order, or give one to a crystal that really has none."], "structure": {"cell": {"a": 8.464, "c": 11.877}, "sites": [["Cs", "4b", 0, 0.5, 0], ["U", "2a", 0, 0, 0.242], ["Te", "2a", 0, 0, 0.0041], ["I", "2a", 0, 0, 0.495], ["I", "8c", 0.2509, 0.2509, 0.2497]], "relaxed_in": "r²SCAN+U (U = 1 eV on uranium)", "starting_structure": "a calculated one from the Alexandria database"}, "values": {"mean_charges_e": {"Cs": 0.85, "U": 1.91, "Te": -0.7, "I": -0.58}, "mean_basin_volumes_Å3": {"Cs": 42.9, "U": 21.4, "Te": 54.1, "I": 52.5}}, "ground_state": {"method": "r²SCAN+U", "program": "our DFT code", "energy_above_hull_meV_per_atom": 126, "magnetic_order": "antiferromagnetic"}, "run_times": {"this_property": ["Our DFT code, r²SCAN+U single point with Bader charges (18 atoms, 64 k-points, spin-polarised): 41 s on 16 vCPUs (AMD EPYC)."]}}